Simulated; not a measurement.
{"formula": "CuHg2AlSe4", "space_group": "I-4", "property": "point defect", "of": {"defect": "Se vacancy"}, "method": {"name": "DD-RSH-CAM supercell at one k-point, with the atoms held where r²SCAN+rVV10 left them after a search in PBEsol, and corrected for its size", "program": "VASP 6.6.1, with our DFT code for the band gap and the permittivities, and pydefect 0.10.1 for the correction", "known_error": "Seven anion vacancies' levels were 0.2 eV from measured ones on average."}, "notes": ["Those differ slightly, which adds to the error of any difference between the runs, and can by itself fail a check.", "VASP then ran DD-RSH-CAM on four of the defect's structures and on the perfect cell, with the atoms held. Those are the states that were stable in r²SCAN or might become so, and the hybrid hasn't tested any other charge. The valence-band top is the perfect cell's highest level, moved by r²SCAN's step from its k-point to the true top, and the gap of 1.2 eV is DD-RSH-CAM's by our DFT code. These values leave out spin–orbit coupling, which narrows the ground state's gap by 0.05 eV. DD-RSH-CAM's share of exact exchange falls from 100% at short range to 9% at long range, which is the inverse of the crystal's electronic permittivity, and is half way between at 0.4 Å. In our tests DD-RSH-CAM gives Cu₂O its measured gap, but makes those of CuCl, CuBr and CuI 0.5 to 0.8 eV too wide.", "Only the nearest neighbours are listed, so longer bonds may be left out.", "The remaining notes are on the crystal's structure and ground state.", "r²SCAN+rVV10 puts Cu's and Ag's filled d levels too high, so such a compound's gap is typically 0.6 to 1.1 eV too narrow, and can close."], "caution": "Some of these results are doubtful; see the notes after them.", "structure": {"cell": {"a": 5.887, "c": 11.466}, "sites": [["Cu", "2a", 0, 0, 0], ["Hg", "2b", 0, 0, 0.5], ["Hg", "2c", 0, 0.5, 0.25], ["Al", "2d", 0, 0.5, 0.75], ["Se", "8g", 0.21, 0.2506, 0.8758]], "relaxed_in": "r²SCAN+rVV10", "starting_structure": "a calculated one from the Alexandria database"}, "values": {"host_band_gap_eV": 1.22}, "ground_state": {"method": "r²SCAN+rVV10", "program": "our DFT code", "energy_above_hull_meV_per_atom": 7, "magnetic_order": "none"}, "notes_on_the_results": {"notes": ["Charges from +2 to −2 were calculated, in a supercell of 48 atoms whose images lie 10.9 Å apart. There, at one mean-value k-point, away from Γ, VASP relaxed 15 defect structures with PBEsol, and then, with r²SCAN+rVV10, the best at each charge that the defect held. A relaxation stops, often at its first step in the second functional, once it is predicted to gain under 4 meV more in the first or 8 meV in the second, and that gain is counted. One that runs out of steps may have up to 50 meV left. The size correction (after Kumagai and Oba) uses a static permittivity of 16.1 to 18.8 by axis, from our DFT code's perturbation theory with r²SCAN. That functional gives this crystal a direct gap of only 0.18 eV, so the permittivity is a rough one, from a coarse k-mesh that avoids the points of high symmetry.", "As the Fermi level rises through the gap, the defect's charge seems to go from +2 to 0. (+2/0) isn't settled: at a charge of +1, not every starting structure settled in the search for a distortion that traps its electron. Whatever that state's energy, the charges +2 and 0 cross 0.67 eV above the valence-band top and 0.55 eV below the conduction-band bottom. The charge of 0 may not be stable at all, since the state at a charge of +1 may lie lower. No negative state was found to be stable in the gap (though the crossing (0/−1) lies only 0.39 eV inside the conduction band).", "Counting from the valence-band top, the study from r²SCAN+rVV10's energies, in HSE06's gap of 0.9 eV, has (+2/0) unsettled at 0.16 eV.", "At a charge of +2, its nearest Cu (at first 2.39 Å away) moves about 0.6 Å outwards, its nearest Al (at first 2.40 Å away) moves about 0.65 Å outwards, and its 2 nearest Hg (at first 2.67 Å away) move about 0.55 Å outwards. At a charge of 0, one Hg atom nearby moves 2.2 Å, into the empty site, and then has 1 Al at 2.73 Å and 1 Cu at 2.77 Å.", "Not every starting structure settled in the search for a distortion that traps an electron at a charge of +2, so a lower state at a charge of +1 may have been missed."]}, "run_times": {"this_property": ["Our DFT code, r²SCAN DFPT permittivity and Born charges with their ground state (8 atoms, 200 k-points, 12×12×12 k-mesh for the density and further k-points of its own for the field's response): 91 s on 16 vCPUs (AMD EPYC).", "Our DFT code, RPA@r²SCAN dielectric matrix at one q-point with its ground state (8 atoms, 4 k-points, 829 empty bands, 150 eV screening cutoff): 20 s on 16 vCPUs (AMD EPYC).", "Our DFT code, DD-RSH-CAM single point (8 atoms, 75 k-points): 75 s on 16 vCPUs (AMD EPYC).", "Our DFT code, DD-RSH-CAM's screened stand-in single point with band energies (8 atoms, 75 k-points, bands at 1 k-point): 85 s on 16 vCPUs (AMD EPYC).", "Our DFT code, r²SCAN single point, 2 runs (8 atoms): 8 s (4×4×4 k-mesh) and 17 s (200 k-points) on 4 vCPUs (AMD EPYC).", "Our DFT code, r²SCAN single point with band energies, 4 runs (8 atoms): from 13 s (128 k-points, bands at 3 k-points) to 29 s (128 k-points, bands at 97 k-points) on 4 vCPUs (AMD EPYC), summing to 69 s.", "Our DFT code, HSE06 single point with band energies, 2 runs (8 atoms, 75 k-points): 59 s (bands at 1 k-point) and 81 s (bands at 3 k-points) on 16 vCPUs (AMD EPYC).", "Our DFT code, HSE06 single point (8 atoms, 75 k-points): 58 s on 16 vCPUs (AMD EPYC).", "Our DFT code, r²SCAN DFPT permittivity and Born charges with their ground state (8 atoms, 4×4×4 k-mesh): 3.1 min on 16 vCPUs (AMD EPYC).", "Our DFT code, r²SCAN DFPT Γ-point phonons with their ground state (8 atoms, 4×4×4 k-mesh): 12 min on 16 vCPUs (AMD EPYC).", "pydefect, finite-size charge corrections, 20 runs: 2 s each on 4 vCPUs, summing to 40 s.", "Its runs, timed or not, include those on the perfect crystal, and the semilocal search for the defect's structures."]}}